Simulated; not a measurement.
{"formula": "GdOS", "space_group": "Cmce", "property": "Mössbauer parameters", "of": {"nucleus": "155Gd"}, "method": {"name": "r²SCAN", "program": "dft", "known_error": "In our tests its isomer shifts missed 17 measured ones by 0.02 mm/s on average, of a range of 0.7."}, "notes": ["The parameters are for atoms at rest. Velocities are for the γ ray of 86.5 keV. The coupling is eQVzz, for the ground level's tabulated quadrupole moment Q of +1270 mb (Stone, IAEA, INDC(NDS)-0833, 2021).", "The isomer shift is against a source in SmPd₃, from the density at the nucleus by a straight line that is fitted to the measured shifts of 17 sites. Thirteen of those sites are in closely related silicides, and none is in an oxide. In our tests on three metals, Vzz was 0.4 to 1.6 times the measured one.", "Spin–orbit coupling is left out, which can move the gradients at and beside Gd. In our tests it moved some heavy elements' by next to nothing, and Bi's in Bi₂Se₃ by over half.", "The gradients are those of the magnetic state, whose order, uneven filling of the orbitals or slight distortion can give a site a gradient or an asymmetry that the structure's symmetry forbids.", "The remaining notes are on the crystal's structure and ground state.", "The gap in r²SCAN is typically 20 to 30% too narrow, by our tests.", "r²SCAN can choose the wrong magnetic order, or give one to a crystal that really has none."], "values": {"sites": {"Gd": {"isomer_shift_mm_per_s": 0.54, "quadrupole_coupling_mm_per_s": 5.27, "Vzz_1e21_V_per_m2": 12.0, "asymmetry": 0.54, "Vzz_axis": "along a"}}}, "structure": {"cell": {"a": 12.595, "b": 5.73, "c": 5.719}, "sites": [["Gd", "8d", 0.1628, 0, 0], ["O", "8e", 0.25, 0.2425, 0.25], ["S", "8f", 0, 0.1288, 0.6295]], "relaxed_in": "r²SCAN", "starting_structure": "a calculated one from the Alexandria database"}, "ground_state": {"method": "r²SCAN", "program": "dft", "energy_above_hull_meV_per_atom": 23, "magnetic_order": "antiferromagnetic"}, "notes_on_the_results": {"notes": ["No hyperfine field is given, since in our tests at Eu and Gd its contact part was 3 to 8 times the whole measured field."]}, "run_times": {"this_property": ["r²SCAN single point with electric field gradients (12 atoms, 200 k-points, spin-polarised): 2.7 min on 4 vCPUs (Intel Xeon)."]}}